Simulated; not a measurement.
{"property": "capture of carriers at a defect's level", "host": "monoclinic HfO₂", "formula": "HfO2", "space_group": "P2_1/c", "defect": "Sc on a site of Hf next to an interstitial F", "symbol": "Sc_Hf–F_i", "level": "(-1/-2)", "method": "Every value is calculated by DFT, and not measured, in our plane-wave PAW DFT code. Each is under its method's name: the screened hybrid HSE06; DD-r²SCAN, which is r²SCAN with a share of 1/ε∞ = 0.22 of unscreened exact exchange; the middle-range hybrid HISS; or plain r²SCAN, whose gap is too narrow. The cell has 144 sites, on r²SCAN's lattice, with one mean-value k-point and smooth cutoffs centred on 510 eV (HSE06 and HISS) and 570 eV (DD-r²SCAN and r²SCAN). Each charge's start came from a search of many sites, shapes and spins in r²SCAN and HSE06, on an earlier build. HSE06 relaxed those starts. To find two states that a downhill path joins, one charge's structure is then given the other charge and relaxed. Each method relaxed both states at those spins, and followed each along the line through the minima, with closed shells kept unpolarised. Lower electronic states were searched for at both minima's structures, and not at the other points. The points take a looser SCF tolerance than the default, which moved a test's energy by under 0.2 meV. Where the carrier leaves its orbital on the defect, the difference of the two curves is extended as a straight line. Levels have Kumagai and Oba's correction (Phys. Rev. B 89, 195205), and count from that method's own band edges. The ions beyond the cell are added, as a second vibration that a point charge displaces, to the relaxation energies, Huang–Rhys factors, light, barriers and cross-sections. Cross-sections follow Alkauskas, Yan and Van de Walle (Phys. Rev. B 90, 075202), on each method's anharmonic curves. All take HSE06's electron–phonon coupling with the bands within 26 meV of the edge, uncorrected for the cell's charge, and a point charge's Sommerfeld factor at HSE06's harmonic mean mass. That analysis is by our own code. There is no spin–orbit coupling, dispersion term, vibrational entropy or narrowing of the gap by vibrations.", "lab_check": {"result": "This kind missed most of the marks that were set before it was compared with measurements. Only its levels passed. The figures are HSE06's, mostly for Si, Ge and GaN, and no gate oxide or silicon nitride was checked.", "levels": "Passed in HSE06 and DD-r²SCAN, and missed in the other two. 55 of 57 were found, and missed by 0.13 eV on average (10% of the gap), and by up to 0.67. DD-r²SCAN's missed by 0.13, HISS's by 0.18 and r²SCAN's by 0.28. Differences within a host missed by 0.14 eV, which is 90% of their mean size, though those over 0.2 eV had the right sign in 93% of pairs. The only three in oxides (Ga₂O₃ and ZnO) were all about 0.4 eV too shallow (34 to 71% of their depth). HSE06's gaps of GaN and AlN are 8% too narrow, and the other hybrids' 5 to 16% too wide. Oxides' gaps may be further off.", "relaxation_energies": "Missed. 20 were too large by 0.17 eV on average (53% of the measured mean), as an offset and not a factor, and the other hybrids' were larger still. In GaN about 0.07 eV of that comes from how the measured ones are defined. Changes within a host were good to 28%, and those over 0.1 eV had the right sign in 96% of pairs. Ten phonon energies were 37% too low, largely as they leave out the ions beyond the cell.", "light": "Missed. All 16 energies were too low, by 0.45 eV on average (17%; DD-r²SCAN's missed by 12% and HISS's by 11%) and by up to 1.3 in ZnO, though changes over 0.2 eV within a host all had the right sign. Ten widths in GaN were within 11% on average, but their order was unreliable.", "cross_sections": "Missed badly. 30 of 44 got a value. The 16 that release under three times their relaxation energy were off by a median factor of 10, and by up to 10⁵. The other 14 were off by a median factor of about 6,000, and by up to 10¹⁰ or more, nearly all too low, as were all 7 at attractive centres.", "barriers": "Missed. The cross-sections' own had a value for only 11, which missed by 0.02 eV on average, or as much as their size. Of the 16 classical barriers on the curves, 8 were under 0.1 eV, and the rest were 0.12 to 2.3 eV. So a high barrier or a small cross-section here doesn't show that the real capture is slow."}, "known_error": "A random sample, of 69 levels of 25 defects, was repeated in HSE06 in a cell about twice as large, at one k-point. In gaps over 2 eV the levels moved by 0.3% of the gap on average, the relaxation energies by 1.5% of their mean and the barriers by 5% of theirs. In narrower gaps those were 1.3%, 7% and 27%, the last mostly in a few cases. Cross-sections typically moved under twofold, but at worst by over 10⁵ (in Ge). By the later, fuller set of those repeats, about one in nine distances between the minima, and one in seven Huang–Rhys factors, moved by 10% or more. Searching 26 crossings in all coordinates changed their barriers by about 20% of their mean, and lowered 5 by over 0.1 eV. In a small cell, VASP's HSE06 repeated 172 sums of the two relaxation energies to 0.3% of their mean in the wider gaps, and to 0.5% in the narrower. In one more it ended in another electronic state, and was 55% higher. A barrier that rests on an extended curve is rough. Searching 61 defects again, with three times the random moves, found a lower state at 7 of their 183 stable charges (4%).", "definitions": "Q is the mass-weighted distance along the straight line from the higher charge's minimum (x = 0) to the lower's (x = 1). A charge's relaxation energy is its energy at the other's structure above its own minimum. Its phonon energy is from the cell's curvature along Q about that minimum, and its Huang–Rhys factor counts the phonons in its relaxation. A barrier on the curves is the least classical energy at which the two states meet, with the carrier at its band's edge. Tunnelling or a crossing off the line can make a real activation energy far lower, and a repulsive centre's field adds to it. Marcus's is (released − λ)²/4λ, for the mean relaxation energy λ, where the two are within twofold. A capture is inverted if it releases more than the final charge's relaxation energy. Light's energies are vertical ones, between the level and that band's edge. They're given where they lie in the gap and both charges keep the carrier on the defect, and don't show that it glows. A width is at half height, for a Gaussian. It takes one vibration along the line for all those in the cell, and so is narrower than they would give wherever soft and stiff ones both take part. A cross-section is for direct capture by many phonons alone, into one final structure, and is the coefficient over √(3kT/m), with the density-of-states mass. It leaves out capture through excited or hydrogen-like states, other vibrations, Auger capture and light, so a real one can be far larger. The carrier is taken to be in its band, though many oxides trap holes by themselves. A host's atom between the sites, with an empty site beside it, has sometimes just swung aside by about 1 Å, with its bonds whole. A small v is a vacancy.", "notes_with_values_in_HSE06_unless_they_name_another_method": ["In this host HSE06 traps a hole with no defect, about 0.11 eV from its band's edge. So a defect binds one only by as much as its level is deeper than that.", "Some of these results are doubtful; see the notes after them."], "band_gap_eV": {"HSE06": 5.72, "DD-r²SCAN": 6.58, "HISS": 6.58, "r²SCAN": 4.59}, "level_above_valence_band_eV": {"HSE06": 2.09, "DD-r²SCAN": 2.57, "HISS": 2.63, "r²SCAN": 1.36}, "distance_between_the_minima_u½Å": {"HSE06": 3.75, "DD-r²SCAN": 3.71, "HISS": 3.73, "r²SCAN": 3.55}, "longest_move_of_an_atom_Å": {"HSE06": 0.31, "DD-r²SCAN": 0.29, "HISS": 0.28, "r²SCAN": 0.3}, "part_of_each_relaxation_energy_from_ions_beyond_the_cell_eV": 0.28, "states": [{"charge": -1, "net_spin_μB": 1, "structure_in_HSE06": "One O lies between the sites, with 5 O at 2.07 to 2.65 Å, 2 Hf at 2.14 to 2.17 Å, 1 F at 2.30 Å and 1 Sc at 2.43 Å. One F lies 0.83 Å from a 3-fold site of O, with 2 Hf at 2.16 to 2.23 Å, 1 Sc at 2.29 Å and 6 O at 2.30 to 2.61 Å. One Sc lies on a 7-fold site of Hf, with 7 O at 2.04 to 2.43 Å and 1 F at 2.29 Å.", "relaxation_is_a_rough_one_from_an_extended_curve_in": "r²SCAN", "relaxation_energy_eV": {"HSE06": 1.55, "DD-r²SCAN": 1.61, "HISS": 1.71, "r²SCAN": 1.32}, "phonon_energy_meV": {"HSE06": 29, "DD-r²SCAN": 30, "HISS": 30, "r²SCAN": 28}, "Huang_Rhys_factor": {"HSE06": 47.0, "DD-r²SCAN": 48.0, "HISS": 50.0, "r²SCAN": 40.0}}, {"charge": -2, "net_spin_μB": 0, "structure_in_HSE06": "One O lies between the sites, with 2 Hf at 2.06 to 2.24 Å, 1 Sc at 2.09 Å, 1 F at 2.32 Å and 4 O at 2.42 to 2.62 Å. One F lies between the sites, with 3 Hf at 2.13 to 2.70 Å, 6 O at 2.30 to 2.71 Å and 1 Sc at 2.35 Å. One Sc lies 0.35 Å from a 7-fold site of Hf, with 7 O at 2.03 to 2.54 Å and 1 F at 2.35 Å. A 3-fold site of O is empty, 1.34 Å from the O, 1.07 Å from the F and 1.79 Å from the Sc.", "relaxation_energy_eV": {"HSE06": 1.88, "DD-r²SCAN": 1.9, "HISS": 1.96, "r²SCAN": 1.7}, "phonon_energy_meV": {"HSE06": 31, "DD-r²SCAN": 32, "HISS": 32, "r²SCAN": 31}, "Huang_Rhys_factor": {"HSE06": 54.0, "DD-r²SCAN": 54.0, "HISS": 55.0, "r²SCAN": 49.0}}], "electron_capture": {"reaction": "Sc_Hf–F_i(-1) + e⁻ → Sc_Hf–F_i(-2)", "centre": "repulsive", "energy_released_eV": {"HSE06": 3.63, "DD-r²SCAN": 4.01, "HISS": 3.95, "r²SCAN": 3.22}, "Marcus's_barrier_eV": {"HSE06": 0.53, "DD-r²SCAN": 0.72, "HISS": 0.61, "r²SCAN": 0.49}, "emitted_light_eV": {"HSE06": 1.75, "DD-r²SCAN": 2.11, "HISS": 1.99, "r²SCAN": 1.53}, "its_width_at_0_K_eV": {"HSE06": 0.65, "DD-r²SCAN": 0.65, "HISS": 0.66, "r²SCAN": 0.63}, "absorbed_light_that_frees_the_carrier_eV": {"HSE06": 5.17, "DD-r²SCAN": 5.62, "HISS": 5.65}, "direct_multiphonon_cross_section_at_300_K_cm²": {"HSE06": 2.3e-23, "DD-r²SCAN": "under 1e-24", "HISS": 1.8e-24, "r²SCAN": 1.3e-22}, "in_HSE06": {"coupling_eV_per_u½Å": 0.0015, "coupling_taken_at": "Sc_Hf–F_i(-2)", "Sommerfeld_factor_at_300_K": 0.009, "coefficient_at_300_K_cm³_per_s": 2.2e-16, "cross_section_cm²": {"150 K": "under 1e-24", "450 K": 4.2e-22}, "its_activation_energy_near_300_K_eV": 0.19}}, "hole_capture": {"reaction": "Sc_Hf–F_i(-2) + h⁺ → Sc_Hf–F_i(-1)", "centre": "attractive", "energy_released_eV": {"HSE06": 2.09, "DD-r²SCAN": 2.57, "HISS": 2.63, "r²SCAN": 1.36}, "barrier_rests_on_an_extended_curve_in": "HSE06, DD-r²SCAN and r²SCAN", "barrier_on_the_curves_eV": {"HSE06": 0.07, "r²SCAN": 0.0}, "Marcus's_barrier_eV": {"HSE06": 0.02, "DD-r²SCAN": 0.09, "HISS": 0.09, "r²SCAN": 0.0}, "emitted_light_eV": {"HSE06": 0.55, "DD-r²SCAN": 0.96, "HISS": 0.92}, "its_width_at_0_K_eV": {"DD-r²SCAN": 0.55, "HISS": 0.58}, "absorbed_light_that_frees_the_carrier_eV": {"HSE06": 3.97, "DD-r²SCAN": 4.47, "HISS": 4.59, "r²SCAN": 3.06}, "doubts_on_the_cross_section": "With the coupling at Sc_Hf–F_i(-2) instead, HSE06 gives 2.9e-16 cm². An attractive centre often captures much faster through its hydrogen-like states. A value over 1.4e-14 cm² passes what s-wave scattering allows at 300 K, so it only shows that the capture is very fast.", "direct_multiphonon_cross_section_at_300_K_cm²": {"HSE06": 6.3e-15, "DD-r²SCAN": 3.1e-16, "HISS": 4.8e-16, "r²SCAN": 3.2e-14}, "its_range_among_the_hybrids_in_decades": 1.3, "in_HSE06": {"coupling_eV_per_u½Å": 0.0049, "coupling_taken_at": "Sc_Hf–F_i(-1)", "Sommerfeld_factor_at_300_K": 30.0, "coefficient_at_300_K_cm³_per_s": 4.2e-08, "cross_section_cm²": {"150 K": 8e-15, "450 K": 5.9e-15}, "its_activation_energy_near_300_K_eV": 0.0}}, "agreement_between_methods": {"the_level_lies": {"in the gap's lower half": "HSE06, DD-r²SCAN, HISS and r²SCAN"}, "the_lower_barrier_on_the_curves_is": {"the hole's": "HSE06, DD-r²SCAN, HISS and r²SCAN"}, "the_electron's_capture_is": {"inverted": "HSE06, DD-r²SCAN, HISS and r²SCAN"}, "the_hole's_capture_is": {"inverted": "HSE06, DD-r²SCAN, HISS and r²SCAN"}, "range_of_λ_among_the_hybrids_as_percent_of_its_mean": 7}, "atoms_in_HSE06": {"orbital_that_takes_the_carrier": "By Löwdin's projections at x = 0.5 and one k-point, which can make like atoms differ, it has 57% on O1 (mostly p) and 27% on O3 (mostly p), and 1% on the half of the atoms that is furthest from the defect.", "bonds_and_near_distances_that_change_most_Å_from_-1_to_-2": ["O1–O3 2.07 → 2.42", "O1–Sc1 2.433 → 2.090", "O6–Sc1 2.235 → 2.541", "Hf4–F1 2.923 → 2.701", "O9–Sc1 2.361 → 2.513", "Hf1–O10 2.278 → 2.395", "Hf2–O1 2.166 → 2.062"], "columns": "atom | place at x = 0, in Å from the defect's middle | move to x = 1, in Å | moments at x = 0 and 1, in μB | Bader charges likewise", "nearest_atoms": ["O1 | -0.92 0.11 1.03 | -0.06 0.06 -0.30 | 0.61 0.00 | -0.94 -1.35", "Sc1 | 1.13 0.77 -0.10 | -0.23 -0.06 0.10 | 0.00 0.00 | 2.20 2.18", "F1 | -0.22 -0.88 -0.93 | 0.04 -0.22 -0.11 | 0.00 0.00 | -0.82 -0.82", "O2 | 0.08 2.40 0.52 | 0.05 0.11 -0.01 | 0.03 0.00 | -1.33 -1.34", "O3 | -1.08 -1.42 2.41 | -0.03 -0.07 0.07 | 0.32 0.00 | -1.17 -1.35", "O4 | 0.39 1.42 -1.99 | -0.01 -0.02 0.04 | 0.00 0.00 | -1.36 -1.36", "Hf1 | -2.07 0.39 2.82 | 0.08 -0.05 -0.10 | 0.00 0.00 | 2.77 2.76", "O5 | 1.86 -0.73 1.26 | -0.04 -0.01 0.03 | 0.00 0.00 | -1.41 -1.42", "Hf2 | -1.69 -1.80 0.36 | 0.06 0.05 0.02 | 0.00 0.00 | 2.78 2.76", "Hf3 | -1.26 0.37 -2.45 | -0.01 -0.01 0.01 | 0.00 0.00 | 2.77 2.76", "O6 | 2.75 1.90 -1.15 | 0.04 0.03 -0.04 | 0.00 0.00 | -1.41 -1.41", "O7 | 2.34 1.84 1.49 | -0.01 0.00 0.01 | 0.00 0.00 | -1.41 -1.41", "O8 | -0.03 -1.04 -3.27 | 0.02 0.06 -0.06 | 0.00 0.00 | -1.34 -1.34", "O9 | 2.34 -0.79 -1.39 | 0.01 -0.01 0.00 | 0.00 0.00 | -1.39 -1.39", "Hf4 | 1.61 -2.20 -2.79 | -0.03 0.02 0.01 | 0.00 0.00 | 2.78 2.78", "O10 | -3.21 1.92 4.06 | 0.01 0.01 -0.01 | 0.00 0.00 | -1.41 -1.41"]}, "curves_in_HSE06": {"columns": "x | Q in u½Å | the cell's energy in eV above its own minimum, of Sc_Hf–F_i(-1) | of Sc_Hf–F_i(-2). Brackets mark a point that the curve leaves out, as one charge's electrons are changing their state there or before it, and a dash one that wasn't obtained.", "points": ["-1.20 | -4.50 | 2.628 | (7.305)", "-0.91 | -3.43 | 1.428 | (5.893)", "-0.62 | -2.34 | 0.624 | 4.283", "-0.32 | -1.21 | 0.156 | 2.809", "0.00 | 0.00 | 0.000 | 1.595", "0.25 | 0.94 | 0.086 | 0.896", "0.50 | 1.88 | 0.333 | 0.400", "0.75 | 2.81 | 0.729 | 0.101", "1.00 | 3.75 | 1.262 | 0.000", "1.30 | 4.86 | (1.921) | 0.146", "1.59 | 5.98 | – | 0.612", "1.89 | 7.09 | – | 1.414", "2.19 | 8.21 | – | 2.614"]}, "host_crystal": {"primitive_cell_Å": ["5.1136 0.0000 -0.0068", "0.0000 5.1816 0.0000", "-0.8647 0.0000 5.2237"], "supercell_matrix": [[-1, 2, -1], [1, 2, 1], [2, -1, -1]], "nearest_image_Å": 12.4, "means_over_directions_in_r²SCAN": {"optical_permittivity": 4.55, "static_permittivity": 17.6, "mean_longitudinal_optical_phonon_meV": 83}, "masses_of_one_band_and_valley_in_HSE06": {"electron": {"density_of_states": 1.6, "harmonic_mean": 1.3}, "hole": {"density_of_states": 3.1, "harmonic_mean": 2.7}}}, "notes_on_the_results": {"notes_with_values_in_HSE06_unless_they_name_another_method": ["The search for starts, in HSE06 or r²SCAN, met a state well under its own lowest Sc_Hf–F_i(-1), at this charge or another, in which the host had rearranged further or another defect had formed. That state wasn't taken as a start.", "This Sc_Hf–F_i(-2) lies 0.46 eV above the lowest that was found at that charge, and so is metastable. The level between the two charges' lowest states is at 1.64 eV from the valence band's edge.", "In the search for starts this pair at -2 lay above its separated parts at every Fermi level, so there it isn't bound, and would last only while they can't move."]}, "run_times": ["HSE06 relaxation and search for lower electronic states in our DFT code, 4 runs (145 atoms): 28 to 45 s each on one H100.", "HSE06 in our DFT code: both charges' relaxations, the points of both curves, and the searches for lower electronic states (145 atoms): 219 s on one H100.", "HSE06 relaxation of the perfect supercell, and band edges in the primitive cell, in our DFT code (144 atoms): 19 s on one H200.", "HSE06 electron–phonon couplings with the band edges in our DFT code (145 atoms): 152 s on one H100.", "DD-r²SCAN in our DFT code: both charges' relaxations, the points of both curves, and the searches for lower electronic states (145 atoms): 322 s on one H100.", "DD-r²SCAN relaxation of the perfect supercell, and band edges in the primitive cell, in our DFT code (144 atoms): 26 s on one H200.", "HISS in our DFT code: both charges' relaxations, the points of both curves, and the searches for lower electronic states (145 atoms): 285 s on one H100.", "HISS relaxation of the perfect supercell, and band edges in the primitive cell, in our DFT code (144 atoms): 49 s on one H200.", "r²SCAN in our DFT code: both charges' relaxations, the points of both curves, and the searches for lower electronic states (145 atoms): 1,239 s on 32 vCPUs (Intel Xeon 6975P-C).", "r²SCAN relaxation of the perfect supercell, and band edges in the primitive cell, in our DFT code (144 atoms): 21 s on 32 vCPUs (AMD EPYC)."]}